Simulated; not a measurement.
{"formula": "Ti3PdAl2", "space_group": "Cmmm", "property": "orbital make-up of the electronic states", "method": {"name": "r²SCAN, with Löwdin's projections of the states", "program": "our DFT code", "known_error": "In our tests on 61 crystals, our DFT code and VASP agreed within 0.05 eV on a centre and 1 point on a share nine times in ten, but another choice of orbitals often changes a share by 10 to 60% of itself, and typically moves a centre by 0.1 eV, or by 0.3 for an early metal's d and 0.7 for a metal's p."}, "notes": ["Our DFT code projects the states on free atoms' orbitals, made orthogonal by Löwdin's method, and our own script averages over energy, so counts and shares are approximate.", "A shell's centre is the mean energy of the middle 80% of its filled states, over all its element's atoms, and its marks are the means around their 10% and 90% points. Its count includes its share of the bonds, so a formally empty shell has one too.", "Energies are from the Fermi level, and states are counted down to −12 eV, or −17 for Ti 3d and Al 3p. A shell may have gaps between its marks, so its centre is a mean and needn't be a level. Weight in a distant band can pull a mark far out, and the centre too.", "Densities of states are of both spins, and are converged to about 5%, except beside narrow peaks and in dips. Those at the Fermi level are averaged over about 0.1 eV, so beside a steep edge they take in its tail.", "The rest of the states lies in shells that aren't named, such as most elements' outer s, or in no orbital, as between the atoms. Most metals' empty p shells aren't projected on, so their neighbours' counts and shares take in part of that weight.", "The remaining notes are on the crystal's structure and ground state.", "r²SCAN can give a metal moments that are too large, or that the real one lacks, and can choose the wrong order."], "structure": {"cell": {"a": 3.843, "b": 11.884, "c": 4.189}, "sites": [["Ti", "2a", 0, 0, 0], ["Ti", "4i", 0, 0.3315, 0], ["Pd", "2c", 0.5, 0, 0.5], ["Al", "4j", 0, 0.1593, 0.5]], "relaxed_in": "r²SCAN", "starting_structure": "a calculated one from the Alexandria database"}, "values": {"filled_shells": {"Ti 3d": {"electrons_per_atom": 2.9, "centre_eV": -1.65, "lower_mark_eV": -4.2, "upper_mark_eV": -0.4}, "Pd 4d": {"electrons_per_atom": 9.2, "centre_eV": -3.84, "lower_mark_eV": -4.8, "upper_mark_eV": -2.3}, "Al 3p": {"electrons_per_atom": 2.5, "centre_eV": -2.9, "lower_mark_eV": -6.0, "upper_mark_eV": -0.7}}, "states_at_the_fermi_level_per_eV_per_atom": 0.5, "mean_states_per_eV_per_atom_in_ranges_from_the_fermi_level": {"−1.5 to 0 eV": 0.76, "−0.3 to 0 eV": 0.55, "0 to 0.3 eV": 0.59, "0 to 1.5 eV": 0.82}, "shares_at_the_fermi_level_percent": {"Ti 3d": 70, "Al 3p": 14, "Pd 4d": 7, "the rest": 9}, "states_at_the_fermi_level_per_eV_per_atom_of_its_element": {"Ti 3d": 0.69, "Pd 4d": 0.22, "Al 3p": 0.2}}, "ground_state": {"method": "r²SCAN", "program": "our DFT code", "energy_above_hull_meV_per_atom": 1, "magnetic_order": "antiferromagnetic"}, "notes_on_the_results": {"notes": ["Within 1.5 eV of the Fermi level the density of states, per eV and atom and averaged over about 0.1 eV, is highest (1.06) at +1.35 eV. Within 1.5 eV of the Fermi level it is lowest (0.48) at −0.05 eV."]}, "run_times": {"this_property": ["Our DFT code, r²SCAN single point with density of states (12 atoms, 500 k-points, 2,592-point k-mesh for the density of states, spin-polarised): 53 s on 16 vCPUs (AMD EPYC)."]}}